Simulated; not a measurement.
{"formula": "YSn2Te4", "space_group": "Cmcm", "property": "plasma frequency and Fermi velocity", "method": {"name": "r²SCAN+rVV10", "program": "The DFT code and BoltzTraP2 26.3.1", "known_error": "In our tests on 28 metals, its plasma frequencies missed the measured ones by 13% in the median and were mostly too high, most of all in the magnets Fe and FeSn, at 1.7 and 2.6 times the measured."}, "notes": ["BoltzTraP2 interpolated the bands from 258 irreducible k-points. The sums over the Fermi surface are at 300 K, without spin–orbit coupling. The plasma frequency is Drude's, unscreened. All electrons are taken to have one mean free path λ, which isn't calculated. Correlations that make electrons heavier are left out."], "structure": {"cell": {"a": 4.246, "b": 14.407, "c": 14.622}, "sites": [["Y", "4c", 0, 0.1085, 0.25], ["Sn", "8f", 0, 0.365, 0.0638], ["Te", "4a", 0, 0, 0], ["Te", "4c", 0, 0.457, 0.25], ["Te", "8f", 0, 0.2824, 0.6281]], "relaxed_in": "r²SCAN+rVV10", "starting_structure": "a calculated one from the Alexandria database"}, "values": {"plasma_frequency_eV": 2.64, "rms_fermi_velocity_1e5_m_per_s": 4.45, "resistivity_times_mean_free_path_1e-16_ohm_m2": 33.3, "lowest_plasma_frequency_eV": 2.17, "highest_plasma_frequency_eV": 3.36, "resistivity_times_mean_free_path_along_best_axis_1e-16_ohm_m2": 21.9, "resistivity_times_mean_free_path_along_worst_axis_1e-16_ohm_m2": 46.4}, "ground_state": {"method": "r²SCAN+rVV10", "program": "dft", "energy_above_hull_meV_per_atom": 86, "magnetic_order": "none"}, "notes_on_the_results": {"notes": ["The plasma frequency is 3.36 eV along c, 2.20 along b and 2.17 along a, with a root mean square of 2.64. On their own k-mesh, these sums have 0.43 states per eV and atom at the Fermi level.", "The resistivity times λ is 21.9 × 10⁻¹⁶ Ω m² along c, 43.7 along b and 46.4 along a, with a harmonic mean of 33.3."]}, "run_times": {"this_property": ["r²SCAN+rVV10 single point with band energies, 5 runs (14 atoms, 96 k-points): from 21 s (bands at 114 k-points) to 2.1 min (bands at 320 k-points) on 16 vCPUs (Intel Xeon), summing to 4.8 min.", "BoltzTraP2, band interpolation and Boltzmann transport, 3 runs (14 atoms, 4 bands): from 2 s (50 irreducible k-points) to 2 s (258 irreducible k-points) on 4 vCPUs (AMD EPYC), summing to 6 s.", "Together these used 78 vCPU-minutes."]}}